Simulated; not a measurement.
{"formula": "Cu2ZnIn", "space_group": "P4/mmm", "property": "optical response and colour of a metal", "method": {"name": "r²SCAN", "program": "dft", "known_error": "In our tests on 21 metals, its reflectance near 633 nm missed the measured one by 4 percentage points in the median, but by 19 to 28 in copper, TiN and AuAl₂, and in an earlier test by 38 in VN."}, "notes": ["The spectrum is that of independent particles, without local fields or spin–orbit coupling. The free electrons' damping isn't calculated, but taken as 0.1 eV. The transitions between bands are smeared by 0.1 eV, and their lifetimes, which would smooth peaks and dips, are left out.", "A reflectance is a flat surface's at normal incidence, and the colour is that of its mirror reflection in daylight. They and ε are means over polarisations. The film is free-standing and has that mean ε, and the sunlight is AM1.5G. The sphere is far smaller than the wavelength, and a value for a range is a mean over photon energy.", "r²SCAN puts the filled d bands of Cu too high, so any transitions from them begin too low, in a true metal by some tenths of an eV.", "The lowest plasmon is taken as the first energy at which ε₁ rises through zero with an ε₂ under 2, or under 5 if that zero is sharp. The strongest peak of energy loss can lie far higher. Over 8 eV ε₁ often grazes zero, so the plasmon can be many eV wide, and another zero could have counted. Its energy hasn't been tested against measurement."], "values": {"unscreened_plasma_energy_of_free_electrons_eV": 7.88, "least_unscreened_plasma_energy_over_polarisations_eV": 6.64, "polarisation_of_plasmon_and_onset": "across c", "lowest_plasmon_eV": 12.96, "interband_onset_eV": null, "reflectance_percent": {"450 nm": 74, "550 nm": 71, "633 nm": 70, "650 nm": 70}, "permittivity_at_633_nm": {"ε1": -15, "ε2": 36}, "interband_ε2": {"0.5 eV": 11, "0.75 eV": 5.7, "1 eV": 5.9, "1.25 eV": 18, "1.5 eV": 38, "2 eV": 33, "3 eV": 11, "5 eV": 6.3}, "plasmonic_quality_−ε1/ε2_at_633_nm": 0.43, "colour_CIELAB": {"L*": 88, "a*": 0, "b*": -2, "C*": 2}, "sunlight_absorbed_by_an_opaque_piece_percent": 27, "daylight_through_a_10_nm_film_percent": 12, "width_of_hyperbolic_range_eV": 0.08, "absorption_of_a_small_sphere_in_water_um2_per_um3": {"400 to 700 nm": 9.0, "700 to 1350 nm": 4.0}, "mean_interband_ε2_from_800_to_2500_nm": 14}, "structure": {"cell": {"a": 3.059, "c": 6.189}, "sites": [["Cu", "2g", 0, 0, 0.2134], ["Zn", "1c", 0.5, 0.5, 0], ["In", "1d", 0.5, 0.5, 0.5]], "relaxed_in": "r²SCAN", "starting_structure": "a calculated one from the Alexandria database"}, "ground_state": {"method": "r²SCAN", "program": "dft", "energy_above_hull_meV_per_atom": 77, "magnetic_order": "none"}, "notes_on_the_results": {"notes": ["The free electrons' plasma energy is 7.88 eV (8.4 across c and 6.6 along c). The plasmon is given for light polarised across c, where the crystal conducts best. With the transitions between bands, the lowest plasmon lies at 12.96 eV, where that polarisation's ε₁ rises through zero and ε₂, with the free electrons' part, is 0.67.", "Up to 8 eV, the mean ε₂ of the transitions between bands has a local peak of 42 at 1.7 eV. For light polarised across c, the ε₂ of the transitions between bands is already over 1 at 0.3 eV, the lowest energy that is looked at, so no onset is given. A clear window, in which it stays under 1 just above the plasmon, is looked for only where the plasmon lies under 5 eV.", "At 633 nm, depending on the polarisation, it reflects 69% across c and 74% along c, a contrast of 5 points.", "Between 0.5 and 5 eV, a small sphere of it in water absorbs with its most prominent peak at 1.31 eV, where its cross-section for each volume is 5.2 μm² per μm³ and ε is −8.3 + 19i for the polarisation that absorbs most. By 5 eV that cross-section has risen further, to 85. The sphere's plasmon needs ε₁ near −3.5 and a small ε₂.", "From 1.14 eV to 1.22 eV the crystal is hyperbolic: ε₁ is negative for one polarisation and positive for another, and in both larger in size than ε₂. The loss matters least at 1.20 eV, where ε is −18 + 14i across c and 24 + 22i along c. Its lower end is set by the positive ε₁, and just beyond it ε is 15 + 16i along c. Its upper end is set by the negative ε₁, and just beyond it ε is −15 + 16i across c.", "The remaining notes are on the crystal's structure and ground state.", "The crystal's relaxation began in space group Pmmm with 4 atoms in the primitive cell, and ended within 0.03 Å of the higher symmetry of space group P4/mmm."]}, "run_times": {"this_property": ["r²SCAN single point with independent-particle optics (4 atoms, 1,000 k-points, 19 empty bands, k·p interpolation between the k-points): 3.9 min on 4 vCPUs (AMD EPYC)."]}}